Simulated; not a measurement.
{"formula": "K5LiBr6", "space_group": "C2/m", "property": "Bader charges", "method": {"name": "r²SCAN+rVV10, with Bader's analysis of the density", "program": "our DFT code", "known_error": "In our tests on over 100 crystals, our DFT code's and VASP's mean charges of an element differed by 0.01 e in the median, and by about 0.3 e at most, in perchlorates, where our DFT code's match a calculation with all the electrons."}, "notes": ["A Bader charge is not an oxidation state: in a salt it's usually smaller, and in an alloy it also counts how the atoms share the space.", "Our own script averages the atoms' charges, and gives any maximum of the density on a bond between two like atoms of a non-metal or metalloid to those atoms.", "The remaining notes are on the crystal's structure and ground state.", "The gap of a halide in r²SCAN+rVV10 is typically 25 to 35% too narrow, by our tests."], "values": {"mean_charges_e": {"K": 0.83, "Li": 0.93, "Br": -0.85}, "mean_basin_volumes_Å3": {"K": 21.6, "Li": 4.7, "Br": 46.2}}, "structure": {"cell": {"a": 7.828, "b": 13.55, "c": 7.802, "beta": 109.62}, "sites": [["K", "2a", 0, 0, 0], ["K", "4g", 0, 0.3279, 0], ["K", "4h", 0, 0.1653, 0.5], ["Li", "2d", 0, 0.5, 0.5], ["Br", "4i", 0.2733, 0, 0.7342], ["Br", "8j", 0.2323, 0.3454, 0.7342]], "relaxed_in": "r²SCAN+rVV10", "starting_structure": "a calculated one from the Alexandria database"}, "ground_state": {"method": "r²SCAN+rVV10", "program": "our DFT code", "energy_above_hull_meV_per_atom": 34, "magnetic_order": "none"}, "run_times": {"this_property": ["Our DFT code, r²SCAN+rVV10 single point with Bader charges (12 atoms, 5×5×5 k-mesh): 15 s on 16 vCPUs (Intel Xeon)."]}}